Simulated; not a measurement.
{"formula": "Ru2MnSi", "space_group": "Fm-3m", "property": "relaxed structure and ground state", "method": {"name": "r²SCAN+D3", "program": "dft", "in_general": "The crystal is relaxed with density functional theory in a plane-wave PAW code, using r²SCAN+D3, with spin. That is r²SCAN, a meta-GGA functional, with the D3(BJ) correction for dispersion forces. DFT starts from a learned potential's guess (PET-MAD or PET-OMat) where that lies near the starting structure, and from the starting structure too where the guess goes far. A few collinear magnetic orders are tried wherever a moment survives, and the relaxation keeps the starting symmetry unless such an order lowers it. All this is at 0 K, for perfectly ordered crystals, without zero-point energy, spin–orbit coupling or a Hubbard U. D3 adds an attraction between pairs of atoms, whose strength goes by their elements and their numbers of neighbours. It is used with Becke–Johnson damping and without its three-body term. D4 has one, but its pair terms differ too, since they depend on charges and have other fitted numbers. In the binding between layers, chains or molecules, that difference outweighed the triples in about half of 38 crystals that we compared. For some elements the pairs' strength can change abruptly with the number of neighbours, which put steps of up to 75 meV per atom in the energies of their measured crystals as we scaled the cells. Such steps turned up with Cr, Mn, Fe, Co, Ni, Ge, Mo, Tc, Ru, Pd, In, Sn, W, Re, Tl and Pb, though seldom with some of them.", "caveats": ["In our tests, without D3, r²SCAN made most magnetic metals' net moments too large, a few by over half. A weak moment can be several times too large, and even a large one may not be real."]}, "notes": ["In our tests, without D3, r²SCAN made most magnetic metals' net moments too large, a few by over half. A weak moment can be several times too large, and even a large one may not be real.", "The dispersion term of r²SCAN+D3 can change abruptly with an atom's number of neighbours. As we scaled measured crystals' cells, this put steps of up to 75 meV per atom in the energies of some with Mn, and of up to 7 meV per atom in the energies of some with Ru. We didn't check this crystal or its elements' references for such a step. One could make its cell and energy wrong."], "values": {"volume_Å3_per_atom": 12.57, "density_g_per_cm3": 9.42, "formation_energy_eV_per_atom": -0.6, "band_gap_eV": 0.0, "magnetic_order": "antiferromagnetic", "net_spin_moment_μB_per_formula_unit": 0.0, "largest_atomic_spin_moment_μB": 3.26}, "structure": {"cell": {"a": 5.859}, "sites": [["Ru", "8c", 0.25, 0.25, 0.25], ["Mn", "4a", 0, 0, 0], ["Si", "4b", 0.5, 0.5, 0.5]], "relaxed_in": "r²SCAN+D3", "starting_structure": "a calculated one from the Materials Cloud three-dimensional crystals database, as copied in the data set Massive Atomic Diversity", "before_relaxation": {"space_group": "Fm-3m", "cell": {"a": 5.844}, "sites": [["Ru", "8c", 0.25, 0.25, 0.25], ["Mn", "4a", 0, 0, 0], ["Si", "4b", 0.5, 0.5, 0.5]]}}, "notes_on_the_results": {"notes": ["Relaxed Ru₂MnSi: space group Fm-3m, 4 atoms in the primitive cell, 12.57 Å³ per atom, 9.42 g/cm³", "Neighbours: Ru has 4 Mn at 2.54 Å, 4 Si at 2.54 Å and 6 Ru at 2.93 Å. Mn has 8 Ru at 2.54 Å and 6 Si at 2.93 Å. Si has 8 Ru at 2.54 Å and 6 Mn at 2.93 Å.", "Formation energy: −0.600 eV per atom, from hcp Ru (space group P6_3/mmc), antiferromagnetic δ-Mn (space group Im-3m, not its usual form) and Si (space group Fd-3m).", "Magnetism: antiferromagnetic, with no net moment. Spins are opposed in half of the Mn–Mn pairs at 4.14 Å and in all at 5.86 Å. The spins form alternating (111) layers, 3.4 Å apart. The moments within atomic spheres, whose radii are about 0.4 of each atom's shortest bond and so grow with it, are Ru ±0.08, Mn ±3.26 μB.", "This is the lowest state found from four collinear starts. On the structure relaxed from parallel spins, rougher runs with fewer k-points give the states these energies in meV per Mn, by the share of Mn–Mn pairs that are opposed: this order (half at 4.14 Å and all at 5.86 Å), −74; parallel, 0; 2/3 at 4.14 Å and none at 5.86 Å, +42; 2/3 at 4.14 Å and 1/3 at 5.86 Å, +65. With each relaxed and with the full k-points, this state lies 77 meV per Mn below parallel spins.", "Band gap (r²SCAN+D3): none, so it is a metal. The density of states at the Fermi level, averaged over about 0.1 eV, is 0.48 per eV per atom."]}, "run_times": {"this_calculation": ["r²SCAN+D3 single point, 8 runs (spin-polarised): from 3 s (4 atoms, 6×6×6 k-mesh) to 25 s (8 atoms, 432 k-points, light settings) on 4 vCPUs, summing to 83 s.", "r²SCAN+D3 relaxation (4 atoms, 9×9×9 k-mesh, spin-polarised, 5 steps): 14 s on 4 vCPUs (Intel Xeon).", "r²SCAN+D3 relaxation, 2 runs (spin-polarised, 4 steps): 6 s (8 atoms, 392 k-points) and 7 s (4 atoms, 16×16×16 k-mesh) on 16 vCPUs.", "r²SCAN+D3 single point with band energies (8 atoms, 864 k-points, bands at 213 k-points, spin-polarised): 9 s on 16 vCPUs (AMD EPYC).", "s-dftd3, D3 dispersion energies at several volumes (4 atoms): 1 s on 4 vCPUs (AMD EPYC).", "Together these used 12 vCPU-minutes."]}}